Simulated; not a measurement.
{"property": "binding of a point defect to a dislocation", "host": "CdTe", "host_structure": "zinc-blende", "dislocation": "perfect screw dislocation", "burgers_vector": "1/2⟨110⟩, 4.64 Å long", "line": "⟨110⟩", "form": "shuffle set, in the middle of a six-membered ring (rings as seen along the line)", "defect": "interstitial Ag", "series": ["Interstitials at the perfect screw dislocation (shuffle set) in CdTe, by defect", "Interstitial Ag at the dislocations of CdTe, by dislocation"], "definition": "The defect's energy in the perfect crystal less that at its best place found at the core, each over the same cell without it, so that a positive value means attraction. The defect is defined by the atoms added and removed, and may take any shape. The main value has the Fermi level at the middle of each method's own gap, and on each side the charge that HSE06 makes stable there, among those found. The cores' own bands keep their filling.", "cell": "A periodic cell of 576 atoms, 18.5 Å long along the line, has two straight dislocations of opposite sign. Each lies 23 Å from the nearest other, and the cell was strained to cancel its mean stress, except along the line. They were begun undissociated, and the cell is too small for widely split partials. One dislocation takes the defect.", "method": "Plane-wave PAW DFT in our DFT code, at 0 K, with no vibrations or spin–orbit coupling. Every run has a cutoff of 330 eV (the middle of its fade, and below the program's default for many elements), with our DFT code's larger frozen core for Cd and Te, and Gaussian smearing of 0.01 eV. r²SCAN relaxed the structures, at its own lattice. The values in HSE06 and a dielectric-dependent r²SCAN hybrid (13.3% exact exchange, which is 1/ε∞ in r²SCAN) are single points on those. Each supercell's energy follows our DFT code's search for lower electronic states, magnetic ones included. The reference is a perfect supercell of 576 atoms with the same length along the line. Forces are under 0.02 eV/Å, at the k-point (¼, ¼, ¼). Charged cells have Kumagai and Oba's correction, with r²SCAN's static permittivity (a mean of 10.7), and the two cells are aligned by the potential at the atoms farthest from the cores. A charge counts only where our own test finds its carriers bound to the defect, and not spread through the cell or along a core. A carrier that only a hybrid's own relaxation would trap is missed.", "search": "At the core the learned potential PET-MAD made 96 relaxations, from unlike hollows and other places and from random leaps. At each charge of the main search another learned potential relaxed 76 starts. In 112 more in all, the interstitial had changed places with a near atom. DFT relaxed 17 structures: the lowest of those, and at other charges its own lowest. The perfect crystal was searched likewise, with 6 in DFT.", "known_errors": "This kind of calculation missed its small check against measurements. In Si, r²SCAN binds neutral O 44% and neutral B 90% more strongly than measured, and neutral Au 53% more weakly, though measurements average over sites. A weaker check of sites, mostly against images of nitride alloys, passed with 9 of 10: in eight cases in GaN, AlN and diamond (four from one experiment) r²SCAN puts the solute on the observed side of the core, as its size alone would, and in GaN it picks the dislocation that gathers more Al, but not the one that gathers more Mg. Binding energies in other hosts, and the charge levels, are unchecked. In 15 repeats, a cell with 1.8 times the atoms changed r²SCAN's binding by 0.025 eV (3%) on average, and by up to 0.08 eV (20%) for a charged dopant in GaAs. In 5, a longer line changed it by 0.016 eV (1%) on average. In 29 random cases, two searches from different seeds, one twice as wide and neither with exchanges of atoms, gave main values within 0.05 eV in 25. For a vacancy and an interstitial in SiC they differed by 0.6 and 0.7 eV (19 and 66%). In 6 cases the energy at some charge differed by over 0.1 eV, so the other charges and the levels are less sure. On 67 bindings in 14 semiconductors, r²SCAN in VASP differed by 0.024 eV (2%) on average, and at most by 0.18 eV (43%), for Cu in InP. That leaves out five in which VASP ended in another spin state, and those in which it gave no value. In 58 tests of r²SCAN, PBEsol and RPBE on small cells, these settings gave forces within 0.5% of those at 600 eV with the default cores.", "doubts": ["Some of these results are doubtful; see the notes after them."], "charge": {"at_the_core": 1, "in_the_perfect_crystal": 1}, "binding_energy_eV": {"r²SCAN": 0.47, "HSE06": 0.67, "dielectric-dependent r²SCAN hybrid": 0.62}, "agreement": "All find attraction. They span 0.20 eV, or 34% of their mean size.", "by_charge": {"+3": {"r²SCAN at the core": "2 Te + 1 Cd at 2.66–3.01 Å, 0.0 μB", "r²SCAN in the perfect crystal": "leaves holes in a band"}, "+2": {"r²SCAN at the core": "2 Te + 2 Cd at 2.66–3.27 Å, 1.0 μB", "r²SCAN in the perfect crystal": "not calculated"}, "+1": {"r²SCAN at the core": "2 Te + 2 Cd at 2.65–3.20 Å, 0.0 μB", "r²SCAN in the perfect crystal": "4 Te + 6 Cd at 2.89–3.36 Å, 0.0 μB", "binding_eV": {"r²SCAN": 0.47, "HSE06": 0.67}}, "0": {"r²SCAN at the core": "leaves electrons in a band", "r²SCAN in the perfect crystal": "leaves electrons in a band"}, "−1": {"r²SCAN at the core": "leaves electrons in a band", "r²SCAN in the perfect crystal": "leaves electrons in a band"}}, "charge_levels": {"about": "Transitions between the charges that count, in eV above the perfect crystal's valence edge, so with no shallow, hydrogen-like ones. HSE06 has only the charges that r²SCAN makes stable in or near its gap, at the core or in the crystal. The core's are given only within the window in which the clean core stays neutral, as judged by the clean array's bands and by opening a bond to trap two carriers. Here it's narrowed by a deeper trap, which separate runs found by relaxing a guest's charged form without the guest.", "r²SCAN": {"crystal's_gap": 1.17, "in_the_perfect_crystal": "none found", "window": [0.12, 1.07], "at_the_core": "none found", "binding_eV_with_the_Fermi_level_at_the_window's_ends": [0.47, 0.47]}, "HSE06": {"crystal's_gap": 1.52, "in_the_perfect_crystal": "none found", "window": [0.25, 1.41], "at_the_core": {"+3/+1": 0.37}, "binding_eV_with_the_Fermi_level_at_the_window's_ends": [0.9, 0.67]}}, "by_place": {"about": "r²SCAN's binding at each unlike place that it relaxed, with the charge +1 there and in the perfect crystal.", "columns": ["x from the core's middle (Å)", "y", "the clean site's volume (% over the crystal's)", "nearest atoms", "binding (eV)"], "rows": [[3.0, -2.2, -1.3, "2 Te + 2 Cd at 2.65–3.20 Å", 0.47], [3.2, -2.1, -1.4, "2 Te + 1 Cd at 2.65–2.95 Å", 0.41], [-0.9, -2.0, -0.6, "2 Te + 2 Cd at 2.64–3.06 Å", 0.39], [1.4, 1.5, -0.7, "2 Te + 2 Cd at 2.62–2.99 Å", 0.35], [0.2, 0.8, -1.0, "3 Te + 2 Cd at 2.76–2.94 Å", 0.27], [-2.8, 4.6, -0.4, "4 Te + 5 Cd at 2.82–3.45 Å", 0.13]]}, "structures_in_r²SCAN": {"about": "Of the main states. Atoms are given in Å from the guest, with z along the line, and at the core y normal to {111}. The crystal's nearest neighbours are 2.84 Å apart. An interstitial's clean site is the six nearest atoms of the clean cell. A Löwdin charge depends on its basis, and suits only a comparison of the two places.", "clean_core": {"period_ang": 4.64, "in_9.27_ang_of_line": {"rings_of_3_4_5_or_7_atoms": {}, "atoms_without_their_four_usual_neighbours": {}}, "shortest_and_longest_bonds_ang": {"Cd–Te": [2.8, 3.01]}, "least_and_greatest_bond_angle_deg": [89, 134]}, "at_the_core": {"ang_from_the_core's_middle": 3.7, "clean_site's_Voronoi_volume_percent_over_the_crystal's": -1.3, "electron's_potential_energy_at_the_clean_site_over_the_far_atoms'_eV": -0.02, "nearest_atoms": "2 Te + 2 Cd at 2.65–3.20 Å", "host_atoms_that_moved_over_0.3_bonds": 7, "Lowdin_charge_e": 0.35, "moment_added_to_the_cell_muB": 0.0, "charge_correction_eV": 0.04, "atoms": ["Ag 0.00 0.00 0.00", "Te 0.06 0.10 -2.65", "Te -0.04 0.12 2.66", "Cd -2.28 1.35 1.34", "Cd -0.02 -2.62 1.83", "Cd 2.62 1.27 -2.21", "Cd 2.56 1.24 2.51", "Te 1.28 -3.54 -0.50", "Te -3.70 0.36 -0.93", "Te 3.85 0.28 0.15", "Cd -0.01 -2.71 -2.93", "Cd -2.38 1.27 -3.43", "Te -2.72 -3.48 1.42", "Cd 3.93 -2.55 -0.21", "Te -1.83 4.13 1.33", "Cd -4.00 -2.50 -0.93", "Te 2.28 4.02 -1.48"]}, "in_the_perfect_crystal": {"nearest_atoms": "4 Te + 6 Cd at 2.89–3.36 Å", "host_atoms_that_moved_over_0.3_bonds": 0, "Lowdin_charge_e": 0.49, "moment_added_to_the_cell_muB": 0.0, "charge_correction_eV": 0.06, "atoms": ["Ag 0.00 0.00 0.00", "Te 0.00 -2.89 -0.01", "Te -1.37 0.98 2.36", "Te 2.73 0.98 -0.01", "Te -1.36 0.98 -2.37", "Cd -1.36 -1.91 2.35", "Cd 2.73 -1.91 -0.01", "Cd -1.36 -1.92 -2.37", "Cd 1.37 1.94 2.35", "Cd -2.72 1.94 -0.01", "Cd 1.36 1.95 -2.37"]}}, "notes_on_the_results": {"doubts": ["Atoms over two bonds from the defect moved by up to 1.6 Å, so the core has shifted or been rebuilt, and the value holds for one defect in each 19 Å of line."]}, "run_times": ["r²SCAN relaxation of the host alone in the dipole's cell, with a search for lower electronic states, in our DFT code (576 atoms): 68 s on one H100.", "a search of a defect's sites and shapes, with the learned potential PET-MAD, 2 runs (576 atoms): 336 to 490 s each on 16 vCPUs (AMD EPYC).", "r²SCAN relaxation of the defect in the dipole's cell, with a search for lower electronic states, in our DFT code, 17 runs (577 atoms): 84 to 152 s each on one H100.", "relaxations with a learned potential, and not DFT, 12 runs (577 atoms): 7 to 34 s each on one shared H100.", "r²SCAN relaxation of the host after the guest has left, in the dipole's cell, with a search for lower electronic states, in our DFT code, 3 runs (576 atoms): 99 to 105 s each on one H100.", "HSE06 single point of the defect in the dipole's cell, with a search for lower electronic states, in our DFT code, 2 runs (577 atoms): 172 s each on one H100.", "HSE06 single point of the host alone in the dipole's cell, with a search for lower electronic states, in our DFT code (576 atoms): 155 s on one H100.", "r²SCAN relaxation of carriers that the clean core traps, in the dipole's cell, with a search for lower electronic states, in our DFT code (576 atoms): 76 s on one H100.", "r²SCAN relaxation of carriers that the clean core traps, in the dipole's cell, with a search for lower electronic states, in our DFT code (576 atoms): 81 s on one H200.", "dielectric-dependent r²SCAN hybrid single point of the defect in the dipole's cell, with a search for lower electronic states, in our DFT code (577 atoms): 264 s on one H100.", "dielectric-dependent r²SCAN hybrid single point of the host alone in the dipole's cell, with a search for lower electronic states, in our DFT code (576 atoms): 225 s on one H100.", "r²SCAN relaxation of the host alone in the perfect supercell, with a search for lower electronic states, in our DFT code (576 atoms): 61 s on one H100.", "r²SCAN relaxation of the defect in the perfect supercell, with a search for lower electronic states, in our DFT code, 6 runs (577 atoms): 82 to 94 s each on one H100.", "HSE06 single point of the defect in the perfect supercell, with a search for lower electronic states, in our DFT code (577 atoms): 187 s on one H100.", "HSE06 single point of the host alone in the perfect supercell, with a search for lower electronic states, in our DFT code (576 atoms): 135 s on one H200.", "dielectric-dependent r²SCAN hybrid single point of the defect in the perfect supercell, with a search for lower electronic states, in our DFT code (577 atoms): 261 s on one H100.", "dielectric-dependent r²SCAN hybrid single point of the host alone in the perfect supercell, with a search for lower electronic states, in our DFT code (576 atoms): 201 s on one H200."]}